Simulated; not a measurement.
{"formula": "Ba2CrO3Cl", "space_group": "P4/nmm", "property": "band gap", "method": {"name": "HSE06, without phonons or spin–orbit coupling", "program": "dft", "known_error": "In our tests on 44 magnetic insulators of 3d metals, HSE06 missed the measured gap, mostly an edge of absorption, by 0.7 eV on average, and was usually too wide."}, "notes": ["Excitations within a partly filled d shell can absorb light far below this gap.", "The remaining notes are on the crystal's structure and ground state.", "r²SCAN+U can choose the wrong magnetic order, or give one to a crystal that really has none."], "caution": "The crystal's structure or ground state is in some doubt; see the notes after the results.", "structure": {"origin_choice": 2, "cell": {"a": 4.063, "c": 15.013}, "sites": [["Ba", "2c", 0.25, 0.25, 0.0956], ["Ba", "2c", 0.25, 0.25, 0.3445], ["Cr", "2c", 0.25, 0.25, 0.7916], ["O", "2c", 0.25, 0.25, 0.9162], ["O", "4f", 0.75, 0.25, 0.2266], ["Cl", "2c", 0.25, 0.25, 0.577]], "relaxed_in": "r²SCAN+U (U = 1 eV on Cr)", "starting_structure": "a calculated one from the Open Quantum Materials Database"}, "values": {"band_gap_eV": 3.36, "gap_type": "direct", "valence_top_at": "A", "conduction_bottom_at": "A", "least_direct_gap_eV": 3.36, "sizes_of_the_largest_moments_within_atomic_spheres_μB": {"Cr": 2.35}}, "ground_state": {"method": "r²SCAN+U", "program": "dft", "energy_above_hull_meV_per_atom": 0, "band_gap_eV": 1.9, "magnetic_order": "antiferromagnetic", "kind_of_order_is_decided_in_this_method": false}, "notes_on_the_results": {"notes": ["The valence bands are as high at M, to within 0.01 eV.", "The remaining notes are on the crystal's structure and ground state.", "The magnetic order is undecided, since the lowest states are too close to rank with confidence."]}, "run_times": {"this_property": ["HSE06 single point with band energies (14 atoms, 36 k-points, bands at 4 k-points, spin-polarised): 59 s on 16 vCPUs (Intel Xeon)."]}}